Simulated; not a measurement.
{"formula": "TbFe3(BO3)4", "space_group": "R32", "property": "orbital make-up of the electronic states", "method": {"name": "r²SCAN+U (U = 2.5 eV on Fe), with Löwdin's projections of the states", "program": "our DFT code", "known_error": "In our tests on eleven compounds of Cr to Ni, VASP's U, which acts on other orbitals than our DFT code's, gave the d states 1 to 9 points more of the valence edge, in one made the lowest empty state another band's, and moved the d states' centre up by up to 0.4 eV and the anion's p down by up to 0.6 in the five where those were compared, while another choice of orbitals often changes a share by 10 to 60% of itself."}, "notes": ["Our DFT code projects the states on free atoms' orbitals, made orthogonal by Löwdin's method, and our own script averages over energy, so counts and shares are approximate.", "A shell's centre is the mean energy of the middle 80% of its filled states, over all its element's atoms, and its marks are the means around their 10% and 90% points. Its count includes its share of the bonds, so a formally empty shell has one too.", "What a shell has below the lowest energy that is counted, as in the 2s bands of N, O and F, is left out, so its count can be short.", "Energies are from the valence-band top, and states are counted down to −12 eV. A shell may have gaps between its marks, so its centre is a mean and needn't be a level. Weight in a distant band can pull a mark far out, and the centre too.", "The U lowers the filled states of the shell that it acts on and raises the empty ones, so these figures depend on its size.", "The shares of the highest filled and the lowest empty state are means over any states that are degenerate with them. Those within 0.3 eV can differ, since a flatter band nearby can outweigh that state.", "The rest of the states lies in shells that aren't named, such as most elements' outer s, or in no orbital, as between the atoms. Most metals' empty p shells aren't projected on, so their neighbours' counts and shares take in part of that weight.", "The d shell of Tb is wide enough to take in part of the neighbours' states, so its weight in the filled states can be too high.", "The remaining notes are on the crystal's structure and ground state.", "Tb is calculated as trivalent, with its 4f electrons held in the core, so their moment and levels are left out. Its PAW file is pslibrary's, regenerated with an added f projector that was set by agreement with VASP.", "Tb's filled 4f level can really lie above the anions' bands, and narrow the gap greatly.", "In our tests on oxides, the gap in r²SCAN with a U missed measured ones by 0.5 eV on average, and was about as often too wide as too narrow.", "r²SCAN+U can choose the wrong magnetic order, or give one to a crystal that really has none."], "values": {"filled_shells": {"Tb 5d": {"electrons_per_atom": 1.1, "centre_eV": -3.46, "lower_mark_eV": -6.2, "upper_mark_eV": -1.4}, "Fe 3d": {"electrons_per_atom": 5.6, "centre_eV": -5.84, "lower_mark_eV": -7.5, "upper_mark_eV": -2.0}, "B 2p": {"electrons_per_atom": 1.0, "centre_eV": -4.83, "lower_mark_eV": -6.8, "upper_mark_eV": -2.6}, "O 2p": {"electrons_per_atom": 5.0, "centre_eV": -3.19, "lower_mark_eV": -6.7, "upper_mark_eV": -0.8}}, "shares_within_0.3_eV_of_the_valence_band_top_percent": {"O 2p": 86, "Fe 3d": 10, "Tb 5d": 1, "the rest": 2}, "shares_within_0.3_eV_of_the_conduction_band_bottom_percent": {"Fe 3d": 92, "O 2p": 6, "B 2p": 1, "the rest": 1}, "shares_of_the_highest_filled_state_percent": {"O 2p": 88, "Fe 3d": 9, "Tb 5d": 1, "the rest": 2}, "shares_of_the_lowest_empty_state_percent": {"Fe 3d": 92, "O 2p": 4, "B 2p": 2, "Tb 5d": 1, "the rest": 1}}, "structure": {"cell": {"a": 9.56, "c": 7.58}, "sites": [["Tb", "3a", 0, 0, 0], ["Fe", "9d", 0.4518, 0, 0], ["B", "3b", 0, 0, 0.5], ["B", "9e", 0.5504, 0, 0.5], ["O", "9e", 0.1438, 0, 0.5], ["O", "9e", 0.4069, 0, 0.5], ["O", "18f", 0.0231, 0.8133, 0.1812]], "relaxed_in": "r²SCAN+U (U = 2.5 eV on Fe)", "starting_structure": "a calculated one from the Materials Project"}, "ground_state": {"method": "r²SCAN+U", "program": "our DFT code", "energy_above_hull_meV_per_atom": 19, "magnetic_order_without_4f_moments": "antiferromagnetic"}, "run_times": {"this_property": ["Our DFT code, r²SCAN+U single point with density of states (40 atoms, 4×4×4 k-mesh, 8×8×8 k-mesh for the density of states, spin-polarised): 93 s on 16 vCPUs (AMD EPYC)."]}}